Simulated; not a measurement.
{"formula": "Cu2SF", "space_group": "R-3m", "property": "electric field gradients and quadrupole couplings", "method": {"name": "r²SCAN", "program": "dft", "known_error": "In our tests on 74 crystals, 83 quadrupole couplings of various elements lay typically 10% from the measured ones, and within 25% four times in five, though small ones can be far off."}, "notes": ["The gradients are for atoms at rest. Vzz is the tensor's principal value of largest size. A coupling is the size of eQVzz/h, for the isotope's tabulated quadrupole moment Q (Stone, IAEA, INDC(NDS)-0833, 2021)."], "caution": "Some of these results are doubtful; see the notes after them.", "structure": {"cell": {"a": 3.66, "c": 16.957}, "sites": [["Cu", "6c", 0, 0, 0.3878], ["S", "3a", 0, 0, 0], ["F", "3b", 0, 0, 0.5]], "relaxed_in": "r²SCAN", "starting_structure": "a calculated one from the Alexandria database"}, "values": {"sites": {"Cu": {"Vzz_1e21_V_per_m2": -5.92, "asymmetry": 0.0, "Vzz_axis": "along c (towards a neighbouring F)", "isotope": "63Cu", "quadrupole_coupling_size_MHz": 31.5, "highest_NQR_line_MHz": 15.7}, "S": {"Vzz_1e21_V_per_m2": -10.6, "asymmetry": 0.0, "isotope": "33S", "quadrupole_coupling_size_MHz": 17.7, "highest_NQR_line_MHz": 8.86}, "F": {"Vzz_1e21_V_per_m2": 14.4, "asymmetry": 0.0}}}, "ground_state": {"method": "r²SCAN", "program": "dft", "energy_above_hull_meV_per_atom": 144, "magnetic_order": "none"}, "notes_on_the_results": {"notes": ["By Löwdin's projections, Cu's d orbitals hold 9.64 electrons, and dxy + dx²−y² − (dxz + dyz)/2 − dz² is −0.02, with z along the axis of Vzz. These counts move charge from anions to cations, so they compare only between sites with like neighbours, and to about 0.03 electron. A positive imbalance makes Vzz more positive, but uneven p orbitals, which aren't counted, often outweigh it.", "At S and F, a coarser mesh of k-points may change the gradient by up to a quarter, or by 0.04 × 10²¹ V/m² where it is small.", "The remaining notes are on the crystal's structure and ground state.", "Another structure of this formula, one from Alexandria in space group Imma, lies 62 meV per atom below the crystal."]}, "run_times": {"this_property": ["r²SCAN single point with electric field gradients, 2 runs (4 atoms): 12 s (6,912 k-points) and 21 s (16,384 k-points) on 16 vCPUs (Intel Xeon).", "r²SCAN single point (4 atoms, 4,000 k-points): 28 s on 4 vCPUs (Intel Xeon).", "Together these used 11 vCPU-minutes."]}}